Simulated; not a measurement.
{"formula": "Ba3Mo2O8", "space_group": "C2", "property": "piezoelectric response", "method": {"name": "r²SCAN+U (U = 2.7 eV on Mo), from the Berry phases and stresses of strained cells, the Born charges and the vibrations at Γ, at 0 K, with those charges from Berry phases, and with the electronic permittivity in HSE06, in its magnetic order", "program": "dft", "known_error": "In our tests of r²SCAN on three crystals like wurtzite, d₃₃ was 2 to 20% from the measured one, and a soft crystal's coefficients, or those whose electrons' and atoms' parts largely cancel, can be much further off; none of those tests was on a magnet."}, "notes": ["Perturbation theory here doesn't take r²SCAN with spin, so the electronic permittivity, on which k² and g rest in part, is HSE06's. In our tests HSE06's electronic permittivity was 5% below the measured one in MnO, and 7 to 25% below PBEsol+U's in four oxides.", "The coefficients are the independent ones of one domain, in Voigt's notation, with x along a and y in the plane of a and b. e is for a held strain, and d for a free crystal. Both change sign in the inverted crystal.", "The remaining notes are on the crystal's structure and ground state.", "The gap in r²SCAN+U may be too narrow, but a U on Mo or W can also open a gap in a crystal that is really a metal.", "r²SCAN+U can choose the wrong magnetic order, or give one to a crystal that really has none.", "A U can give moments to a compound with one d electron that really has none, as it does the metal SrVO₃, and VO₂, whose ions really pair.", "With a U, an order of the d orbitals can distort a crystal far more than it really does."], "caution": "Some of these results are doubtful; see the notes after them.", "structure": {"cell": {"a": 10.433, "b": 5.952, "c": 7.898, "beta": 116.34}, "sites": [["Ba", "2a", 0, 0, 0], ["Ba", "4c", 0.2041, 0.9668, 0.6057], ["Mo", "4c", 0.0984, 0.4679, 0.7875], ["O", "4c", 0.0129, 0.7207, 0.298], ["O", "4c", 0.0341, 0.2411, 0.3117], ["O", "4c", 0.1926, 0.369, 0.0314], ["O", "4c", 0.2319, 0.4694, 0.6945]], "relaxed_in": "r²SCAN+U (U = 2.7 eV on Mo)", "starting_structure": "a calculated one from the Open Quantum Materials Database"}, "values": {"largest_longitudinal_e_C_per_m2": 1.26, "largest_longitudinal_d_pC_per_N": 29.2, "largest_shear_d_pC_per_N": null, "size_of_hydrostatic_d_pC_per_N": 15.7, "largest_longitudinal_g_mV_m_per_N": 137, "largest_thickness_coupling_k2_percent": 9.9, "largest_shear_thickness_coupling_k2_percent": null, "largest_clamped_film_e31f_C_per_m2": 1.02, "largest_harvesting_figure_GPa": null, "e_C_per_m2": {"e14": -0.45, "e16": -0.34, "e21": -0.71, "e22": -1.07, "e23": -0.73, "e25": -0.41, "e34": -0.35, "e36": -0.19}, "d_pC_per_N": null, "elastic_constants_GPa": {"C11": 75.7, "C12": 37.4, "C13": 36.8, "C22": 91.1, "C23": 46.8, "C33": 132, "C44": 20.4, "C55": 28.7, "C66": 26.9, "C15": 1.2, "C25": -8.9, "C35": -4.8, "C46": -11.7}}, "ground_state": {"method": "r²SCAN+U", "program": "dft", "energy_above_hull_meV_per_atom": 73, "magnetic_order": "antiferromagnetic"}, "notes_on_the_results": {"notes": ["Strain coefficients, for a free crystal, as calculated but too unsure to count: d₁₄ = −39.0, d₁₆ = −29.5, d₂₁ = −2.6, d₂₂ = −11.8, d₂₃ = −1.3, d₂₅ = −18.2, d₃₄ = −28.0 and d₃₆ = −19.3 pC/N.", "The longitudinal e is largest in size along (x, y, z) = (0.45, 0.77, 0.46), at −1.26 C/m². Of that, +0.01 comes from the electrons with the atoms held, and −1.27 from the atoms' shifts.", "A plate's most nearly longitudinal thickness vibration has a coupling k² of up to 9.9%, with the plate's normal along (x, y, z) = (0.49, 0.73, 0.48). Along it, the static permittivity with the cell held is 21.6, and the stiffness against stretching is 75 GPa. A shear thickness vibration's k² is too unsure to count as a result, since a small error in the forces would change it by more than a quarter.", "In a film that its substrate holds in the plane, the transverse coefficient e₃₁,f, which is the charge on its faces for a stretch in the plane, is up to 1.02 C/m² in size, with the film's normal along (x, y, z) = (0.80, 0.32, 0.50). With that normal, e₃₁,f is +1.02 C/m² for a stretch along (x, y, z) = (0.15, 0.71, −0.69), against +0.13 for one across that. Of the +1.02, −0.16 comes from the electrons with the atoms held, and +1.18 from the atoms' shifts, to which the vibration at 83 cm⁻¹ (58% Ba, 27% O and 14% Mo, by kinetic energy) gives +0.97. Its square over the permittivity is too unsure to count as a result, since a small error in the forces would change that by more than a quarter.", "The strain coefficients d are too unsure to count one by one, since together they would change by more than a quarter with C₁₁, C₂₂, … C₆₆ each 1 GPa stiffer and the vibrations stiffer by their likely error. Most of that change comes from the vibrations, the lowest of which is at 40 cm⁻¹. So stiffened, the largest shear coefficient would be 41.6 pC/N. The largest longitudinal d is less sensitive, and is 29.2 pC/N in size, with the field along (x, y, z) = (0.56, 0.63, 0.54). A plate's largest voltage coefficient g is less sensitive, and is 137 mV m/N in size, with the field along (x, y, z) = (0.49, 0.59, 0.64). The hydrostatic coefficient, which is the polarisation that an equal pressure on all sides gives, is less sensitive, and is 15.7 pC/N in size. For a field along the polar axis, in whichever sense gives the larger result, the least of the three principal strain coefficients is −7.1 pC/N.", "Those oversensitive figures came out as follows: the shear k² 19.7%, e₃₁,f²/ε 5.2 GPa and the largest shear coefficient 58.0 pC/N.", "A comparison in PBEsol, with a U of 4.38 eV on Mo, on the crystal relaxed again, gave no result. With the atoms free, the lowest eigenvalue of the elastic constants, which counts a shear's constant twice, is 1.0 GPa. That rests on the vibration at 36 cm⁻¹, a small error in which would change it greatly, so the calculation can't tell whether the crystal is mechanically stable. That relaxation, and any run in PBEsol with phonons or Berry phases, count in this record's times, but not in its values.", "The remaining notes are on the crystal's structure and ground state.", "The crystal's relaxation began in space group R-3m with 13 atoms in the primitive cell, and didn't keep that symmetry."]}, "run_times": {"this_property": ["r²SCAN+U finite-difference Γ-point phonons with their ground state (26 atoms, 36 k-points, spin-polarised): 89 min on 16 vCPUs (AMD EPYC).", "r²SCAN+U single point with Berry-phase polarisation, 49 runs (26 atoms, spin-polarised): from 3.0 min (75 k-points) to 7.9 min (144 k-points) on 16 vCPUs (AMD EPYC), summing to 3.6 h.", "HSE06 single point (26 atoms, 15 k-points, spin-polarised): 7.0 min on 16 vCPUs (AMD EPYC).", "HSE06 DFPT permittivity and Born charges with their ground state (26 atoms, 15 k-points, spin-polarised): 46 min on 32 vCPUs (AMD EPYC).", "PBEsol+U single point, 3 runs (26 atoms, spin-polarised): from 15 s (24 k-points) to 99 s (98 k-points) on 4 vCPUs (Intel Xeon), summing to 2.4 min.", "PBEsol+U search for the lowest filling of the orbitals (26 atoms, 9 k-points, spin-polarised, light settings): 80 s on 4 vCPUs (AMD EPYC 9R14).", "PBEsol+U relaxation (26 atoms, 24 k-points, spin-polarised, 9 steps): 66 s on 4 vCPUs (Intel Xeon 6975P-C).", "PBEsol+U single point with band energies (26 atoms, 98 k-points, bands at 52 k-points, spin-polarised): 33 s on 16 vCPUs (AMD EPYC).", "PBEsol+U single point with band energies (26 atoms, 98 k-points, bands at 48 k-points, spin-polarised): 94 s on 4 vCPUs (AMD EPYC 9R45).", "PBEsol+U DFPT Γ-point phonons, permittivity and Born charges with their ground state (26 atoms, 36 k-points, 48-point k-mesh for the field's response in a reduced basis, spin-polarised): 57 min on 16 vCPUs (AMD EPYC).", "PBEsol+U single point with Berry-phase polarisation, 9 runs (26 atoms, 144 k-points, spin-polarised): 3.4 to 5.3 min each on 16 vCPUs (AMD EPYC), summing to 38 min.", "Together these used 134 vCPU-hours."]}}